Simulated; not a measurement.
{"what": "Modifying a surface, as before an etch: O replaced by 2 F, on a rearranged form of bare β-Ga₂O₃(010)", "coverage": "7 exchanges in the cell, which is 5.1 per nm², or 7/2 for each (1×1) cell of the unreconstructed face", "series": "The coverage changes, through 1, 4, 7, 10 and 14 in the cell.", "method": "Plane-wave PAW DFT in our DFT code, with a smooth cutoff centred on 570 eV, a Γ-centred 2×2 mesh, a dipole correction, and Gaussian smearing of 0.02 eV, extrapolated to zero. Slabs and gases were relaxed in r²SCAN+rVV10. RPBE, rev-vdW-DF2 and HSE06 are single points on the r²SCAN+rVV10 structures and lattice, and of those only rev-vdW-DF2 has dispersion. The cell keeps the untreated lattice, so a modified layer can be strained. Energies have no zero-point, thermal or spin–orbit terms, and none is a barrier. Each slab's energy had a search for lower electronic states, spin-polarised ones included (a lighter one in HSE06). Each gas is the lowest of a few shapes, in each functional's own lowest spin, which needn't be the measured ground state.", "starting_surface": "Ga₄₈O₇₂, over 137.4 Å². The slab was cut from the bulk crystal, with 6 planes, of which the lowest 2 are held. Its back is bare and relaxed. All that, and any count in its name, describes the surface as it was first made. A further search with nothing added, on learned potentials and then in DFT, found a rearranged form, which is the start here. Its energy against the first, in eV a cell, is -1.19 in r²SCAN+rVV10, -2.11 in RPBE and -1.30 in rev-vdW-DF2. Back bonds broken: 10 Ga–O. New ones: 14 Ga–O. Atoms other than H, N, O, S and halogens that lie over 1.2 Å from the first places that they best match: 4 Ga (up to 4.7 Å). Its top, from which heights count, lies 1.4 Å above the first form's. A real surface needn't have this form.", "search": "Basin hopping with short anneals, on the learned potentials PET-MAD-XS and PET-MAD-S (1.6), which have no spin, tried 20,913 structures, with the added atoms on the surface, in its bonds and beneath it. From the lowest, 200 more were tried on another learned potential. The lowest from a search that began on the surface as it was first made was a start and a candidate too. The lowest structures at a neighbouring coverage (after a further search) and with other added elements were also tried here, first on a learned potential. The surface's own atoms could move, but none was added or lost beyond the exchange, which fixes only the net composition. A structure didn't count if a molecule had come off, if two like added atoms had bonded, if one lay among the held atoms, or if it stood over 6 Å above the starting top. DFT calculated 18 of them and relaxed 11, with PET-MAD-S choosing the optimiser's steps. The lowest in this cell needn't be the real surface's form, nor one that it can reach.", "known_errors": "This surface's values haven't been checked against measurements. On elemental metals, r²SCAN+rVV10 overbound 14 measured adatoms by a mean 12% of their bonds (0.41 eV), and RPBE erred by 5%. Against nine measured enthalpies of reactions among main-group gases, the bare electronic energies were off by a mean 2% (0.16 eV) in r²SCAN+rVV10, 8% in RPBE, 5% in rev-vdW-DF2 and 2% in HSE06. Against four of tungsten's fluorides, which also lack spin–orbit coupling, r²SCAN+rVV10 overbound by a mean 7% (0.9 eV). Removal energies haven't been checked against measurements, and aren't etch rates. They can jump by several eV between coverages, with how well the hole heals. Of about 1,600 whose remaining atoms another calculation also reached, a fifth were over 10% lower with the rest in its lowest known form. RPBE's removal energies can be far below the others'. In one test each on Si, TiN and HfO₂, relaxing the slabs in RPBE at its own volume raised them by 1, 5 and 19% (up to 0.65 eV), which closed under a fifth of that difference. A second search, twice as hard and from another seed, ended over 0.05 eV a cell above or below the first in 3 of 78 plain overlayers, and in 33 of 76 rebuilt layers. Those 33 differed by a median 3% of the mean reaction energy (0.04 eV), and four by over 10%. On the same structures and one k-point, VASP differed from our DFT code by a mean 0.7% in both 173 reaction energies (0.01 eV) and 100 removal energies (0.03 eV). Lower structures can still have been missed. A rebuilt layer's shift of levels depends on the structure that its search ended in, which all the methods share. In 76 such layers a second search moved it by a mean 22% (0.24 eV) in r²SCAN+rVV10, and by up to 2 eV, with a change of sign. It moved 78 plain overlayers' shifts by a mean 4%, and seven of those by 0.05 to 0.5 eV.", "lowest_structure_in_r²SCAN+rVV10": "Back bonds broken in the cell, besides those of the atoms that were exchanged: 15. Added atoms that lie beneath a neighbour: 0. Atoms other than H, N, O, S and halogens that lie over 1.2 Å from the starting places that they best match: 10 Ga (up to 5.1 Å). With so many moved, another matching of the atoms could give far fewer broken and new bonds. New bonds among the surface's own atoms: 18 Ga–O. These changes count from the rearranged start. Of the back bonds of the surface as it was first made it breaks fewer (8), so some may only undo that rearrangement.", "reaction_energies_eV (negative is downhill)": [{"reaction": "O(surface) + 2 HF(g) → 2 F(surface) + H₂O(g)", "mean_from_the_starting_surface": {"r²SCAN+rVV10": -2.33, "RPBE": -1.32, "rev-vdW-DF2": -1.83, "HSE06": -1.92}, "methods_on_its_sign": "they agree", "mean_from_4_to_7_in_the_cell": {"r²SCAN+rVV10": -2.08, "RPBE": -1.62, "rev-vdW-DF2": -1.78, "HSE06": -1.88}}, {"reaction": "O(surface) + F₂(g) → 2 F(surface) + 1/2 O₂(g)", "mean_from_the_starting_surface": {"r²SCAN+rVV10": -5.47, "RPBE": -4.36, "rev-vdW-DF2": -4.83, "HSE06": -5.12}, "methods_on_its_sign": "they agree"}], "taking_off_an_atom": {"about": "The energy to take one atom of the surface into the gas, alone or with ligands from within 5 Å. PET-MAD-S ranked up to 12 unlike atoms that have enough within that reach, mostly with only their own and the nearest others, and DFT relaxed what the easiest of those left behind. That had no further search, so each value is an upper bound on its reaction's energy in this cell. A lone atom was taken from a modified site. Bonds and moves are net changes, since a like atom can drop into the hole. Only these products were tried.", "from_this_surface": [{"leaves_as": "GaF₃(g)", "its_unpaired_electrons_in_r²SCAN+rVV10": 0, "energy_eV": {"r²SCAN+rVV10": 5.07, "RPBE": 1.98, "rev-vdW-DF2": 3.89, "HSE06": 3.69}, "methods_on_the_sign": "they agree", "bonds_cut": {"Ga–O": 2, "Ga–F": 5}, "net_bonds_gained_by_the_rest": {"Ga–O": 1, "Ga–F": -1}, "its_ligands": "It had 3 of its 3 ligands already.", "atoms_tried": 12, "largest_move_of_the_rest_Å": 1.06}]}, "the_modified_layer": {"about": "All in r²SCAN+rVV10, as means over each group. For the surface's own atoms, two numbers are the values before and after the modification. Bonds are judged by distance. A back bond joins two of the starting surface's atoms, other than H and terminal groups, and counts as broken once it's 25% longer or another atom has gone into it. ICOHP (more negative for a stronger covalent bond, and not a bond energy) and the bond order ICOBI come from our DFT code's own, still provisional projection, and compare only between bonds of the same elements. Bader's charges are left out where their basins are in doubt. Löwdin's depend on the projection, and show only trends.", "added_atoms": [{"atoms": "10 F, bonded to 2 Ga", "height_over_those_Å": 1.18, "Bader_charge_e": -0.74, "Löwdin_charge_e": -0.42, "F–Ga": {"length_Å": 1.904, "range_Å": [1.85, 2.07], "ICOHP_eV": -4.7, "ICOBI": 0.4}}, {"atoms": "3 F, bonded to 3 Ga", "height_over_those_Å": 0.4, "Bader_charge_e": -0.8, "Löwdin_charge_e": -0.42, "F–Ga": {"length_Å": 2.059, "range_Å": [1.94, 2.26], "ICOHP_eV": -3.23, "ICOBI": 0.26}}, {"atoms": "1 F, bonded to 1 Ga", "height_over_those_Å": 1.38, "Bader_charge_e": -0.73, "Löwdin_charge_e": -0.49, "F–Ga": {"length_Å": 1.739, "ICOHP_eV": -7.35, "ICOBI": 0.7}}], "lowest_and_highest_added_atom_over_the_starting_top_Å": [-3.2, -0.2], "mean_distance_to_the_nearest_like_added_atom_Å": {"F": 2.69}, "the_surface's_atoms": [{"atoms": "9 Ga, bonded to 1 F of the added atoms", "rise_Å": -0.02, "Bader_charge_e": [1.98, 2.03], "change_of_Löwdin_charge_e": 0.03, "back_bonds_an_atom": {"before": 5.3, "kept": 4.0, "broken": 0.4, "lost_in_the_exchange": 0.9, "new": {"O": 0.3}}, "kept_back_bonds": {"to": "O", "length_Å": [1.963, 1.939], "ICOHP_eV": [-4.67, -4.98], "ICOBI": [0.474, 0.493]}}, {"atoms": "5 Ga, bonded to 2 F of the added atoms", "rise_Å": 0.1, "Bader_charge_e": [1.93, 2.08], "change_of_Löwdin_charge_e": 0.05, "back_bonds_an_atom": {"before": 4.0, "kept": 2.0, "broken": 1.4, "lost_in_the_exchange": 0.6, "new": {"O": 2.0}}, "kept_back_bonds": {"to": "O", "length_Å": [1.878, 1.958], "ICOHP_eV": [-5.61, -4.59], "ICOBI": [0.612, 0.446]}}, {"atoms": "1 Ga, bonded to 3 F of the added atoms", "rise_Å": -0.26, "Bader_charge_e": [1.95, 2.12], "change_of_Löwdin_charge_e": 0.1, "back_bonds_an_atom": {"before": 4.0, "kept": 2.0, "broken": 1.0, "lost_in_the_exchange": 1.0, "new": {"O": 1.0}}, "kept_back_bonds": {"to": "O", "length_Å": [1.88, 1.859], "ICOHP_eV": [-5.57, -5.77], "ICOBI": [0.566, 0.542]}}, {"atoms": "2 Ga, bonded to 4 F of the added atoms", "rise_Å": -0.95, "Bader_charge_e": [1.92, 2.13], "change_of_Löwdin_charge_e": 0.12, "back_bonds_an_atom": {"before": 4.0, "kept": 0.5, "broken": 1.0, "lost_in_the_exchange": 2.5, "new": {"O": 1.5}}, "kept_back_bonds": {"to": "O", "length_Å": [1.878, 1.933], "ICOHP_eV": [-5.42, -4.68], "ICOBI": [0.547, 0.444]}}], "broken_back_bonds_in_the_cell": 15}, "levels_eV": {"about": "The edges are the highest filled and lowest empty levels on the mesh, from the vacuum over the top face. The whole slab's are often states of its untreated back, so the upper half's take only levels with a third or more of their weight above about the starting slab's middle, and can jump by 1 eV or more as a level crosses that share. They are a thin slab's, which may be surface states, and aren't the bulk's ionisation energy or electron affinity.", "edges": {"r²SCAN+rVV10": {"before": {"whole_slab": [-7.34, -5.38], "upper_half": [-7.34, -4.66]}, "after": {"whole_slab": [-7.63, -5.45], "upper_half": [-8.56, -4.37]}}, "HSE06": {"before": {"whole_slab": [-8.12, -5.04], "upper_half": [-8.12, -4.31]}, "after": {"whole_slab": [-8.5, -5.14], "upper_half": [-9.45, -4.04]}}}, "rise_of_the_vacuum_level_over_the_held_atoms'_potential": {"r²SCAN+rVV10": 0.11, "RPBE": 0.11, "rev-vdW-DF2": 0.12, "HSE06": 0.14}}, "other_structures": {"others_that_r²SCAN+rVV10_relaxed_to_within_0.01_to_0.2_eV_a_cell": 3, "some_with_other_sites_or_bonds (which needn't be the next lowest)": [{"r²SCAN+rVV10_energy_above_this_one_eV_a_cell": 2.42, "added_atoms": "8 F bonded to 2 Ga; 6 F bonded to 1 Ga. Broken bonds of the surface's own: 0."}]}, "structure": {"about": "Relaxed in r²SCAN+rVV10, in Cartesian Å, and without its 40 deepest atoms.", "cell": [[11.595, 0.0, 0.0], [-2.913, 11.854, 0.0], [0.0, 0.0, 27.0]], "added": ["F -1.37 7.84 10.96", "F 4.37 0.08 10.87", "F 4.35 11.81 10.87", "F -1.45 11.81 10.87", "F 10.14 0.06 10.84", "F 4.28 4.47 10.66", "F 4.35 7.43 10.65", "F 6.16 5.85 9.55", "F 2.49 6.05 9.53", "F 8.65 6.01 9.34", "F 0.03 5.86 9.32", "F 1.49 4.00 8.01", "F 7.17 7.84 7.99", "F 1.37 7.90 7.96"], "others": ["Ga -2.90 11.83 9.65", "Ga 5.81 0.04 9.65", "Ga 2.92 0.02 9.63", "Ga 5.78 11.84 9.59", "Ga -1.38 8.89 9.57", "Ga 4.29 3.02 9.52", "O 5.78 1.97 9.52", "O 0.05 1.93 9.50", "Ga 4.38 8.87 9.50", "O 8.60 1.92 9.49", "O 2.91 9.95 9.48", "O 2.82 1.94 9.47", "O 8.70 9.94 9.46", "O 5.87 9.93 9.45", "O 0.09 9.99 9.43", "Ga 4.33 5.95 9.22", "Ga 10.11 2.79 9.18", "O 7.25 0.11 8.22", "O 1.45 11.83 8.22", "O 1.47 0.08 8.21", "O 7.23 11.80 8.21", "Ga 7.13 2.18 8.21", "Ga 7.32 9.76 8.19", "Ga 1.52 9.84 8.19", "Ga 1.42 2.05 8.17", "O 4.22 4.30 8.17", "Ga 10.11 6.00 8.17", "O 4.43 7.58 8.16", "Ga 7.24 5.76 8.04", "Ga 1.40 5.95 8.04", "O -1.34 7.85 8.02", "O 10.16 4.10 7.98", "O 7.46 3.95 7.85", "O 8.72 5.93 6.72", "O 0.00 6.02 6.71", "Ga 4.32 10.85 6.71", "Ga -1.50 10.86 6.68", "O 0.16 1.95 6.68", "O 2.74 9.89 6.68", "Ga 4.38 1.04 6.68", "O 2.69 5.88 6.68", "O 5.84 9.73 6.68", "O 2.84 2.15 6.68", "O 8.52 9.89 6.66", "O 5.97 5.99 6.66", "O 5.93 1.99 6.66", "Ga 10.19 0.96 6.63", "O 0.09 9.84 6.62", "O 8.65 1.99 6.59", "Ga 5.47 7.80 6.58", "Ga 3.23 4.06 6.57", "Ga 8.84 3.92 6.51", "Ga -0.27 7.97 6.46", "Ga 0.05 4.91 5.21", "Ga 7.15 1.87 5.21", "Ga 1.55 9.99 5.21", "Ga 2.79 6.94 5.21", "Ga 1.36 1.93 5.20", "Ga 5.90 4.91 5.20", "Ga 7.31 9.92 5.20", "Ga 8.60 6.96 5.20", "O 4.36 11.81 5.14", "O 4.30 0.04 5.13", "O 1.49 0.00 5.13", "O 1.25 8.00 5.11", "O 1.60 3.89 5.10", "O 7.19 11.84 5.10", "O 7.05 7.98 5.09", "O 4.41 7.77 5.05", "O 10.03 4.08 5.04", "O 4.26 4.10 5.04", "O 7.42 3.87 5.04", "O -1.39 7.81 5.00"]}, "beyond_DFT": {"method": "The RPA is exact exchange and the random-phase approximation's correlation on PBEsol's orbitals, in our DFT code, as single points without spin on the r²SCAN+rVV10 structures, and rSE adds renormalised single excitations. The slabs have one shifted k-point, or 2×2 where that needed a large correction, and 10 Å or more of vacuum, and the response a cutoff of 200 eV, with our DFT code's own corrections for the mesh and that cutoff. A 2×2 mesh moved three such energies by at most 2%, and six with large corrections by 1 to 22% (about 0.02 eV at most). 400 eV moved three on Si(100) by about 1%. These values haven't been checked against measurements.", "k_mesh": "1×1", "reaction": "O(surface) + 2 HF(g) → 2 F(surface) + H₂O(g)", "mean_from_the_starting_surface_eV": {"RPA": -2.03, "RPA+rSE": -2.21}}, "run_times": ["r²SCAN+rVV10 relaxation of the starting surface in our DFT code, with other functionals' single points, 2 runs (120 atoms): 892 to 924 s each on 16 vCPUs (AMD EPYC, Intel Xeon 6975P-C).", "r²SCAN+rVV10 relaxations of a gas in our DFT code, with other functionals' single points, 5 runs (2 to 4 atoms): 88 to 1,851 s each on 8 vCPUs (AMD EPYC, Intel Xeon).", "relaxations with the treatment undone, on the learned potential PET-MAD-S (1.6): 115 s on 16 vCPUs (AMD EPYC 9755).", "HSE06 single points in our DFT code, from r²SCAN+rVV10's states, 2 runs (120 to 123 atoms): 2,570 to 3,312 s each on 32 vCPUs (AMD EPYC 9755, Intel Xeon).", "basin hopping on the learned potentials PET-MAD-XS and PET-MAD-S (1.6), 5 runs (127 atoms): 3,211 to 8,674 s each on 16 vCPUs (AMD EPYC, Intel Xeon).", "random changes to structures, with no calculation: 7 s on 4 vCPUs (AMD EPYC).", "relaxations with a learned potential, and not DFT, 3 runs (127 atoms): 2 to 23 s each on one shared H100.", "r²SCAN+rVV10 relaxations of a coverage's candidates in our DFT code, with other functionals' single points (127 atoms): 3,790 s on 16 vCPUs (Intel Xeon).", "r²SCAN+rVV10 relaxations of the surfaces that products leave behind, in our DFT code, with other functionals' single points (123 atoms): 1,202 s on 16 vCPUs (Intel Xeon).", "the RPA on PBEsol's orbitals, in our DFT code, 3 runs (3 to 127 atoms): 14 to 57 s each on one H100.", "the RPA on PBEsol's orbitals, in our DFT code (2 atoms): 10 s on one H200."]}